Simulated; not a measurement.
{"formula": "TlLa2NiO6", "space_group": "P2_1/c", "property": "a calculation that gave no result", "of": {"calculation": "magnetocrystalline anisotropy", "settings": {"functional": "r2SCAN", "self-consistent": false}}, "method": {"name": "magnetocrystalline anisotropy, for the crystal as relaxed in r²SCAN+U (U = 2.4 eV on Ni)", "program": "dft"}, "notes": ["The remaining notes are on the crystal's structure and ground state.", "In our tests on oxides, the gap in r²SCAN with a U missed measured ones by 0.5 eV on average, and was about as often too wide as too narrow.", "r²SCAN+U can choose the wrong magnetic order, or give one to a crystal that really has none."], "structure": {"cell": {"a": 5.675, "b": 5.733, "c": 9.756, "beta": 122.04}, "sites": [["Tl", "2a", 0, 0, 0], ["La", "4e", 0.2752, 0.0493, 0.7569], ["Ni", "2d", 0.5, 0, 0.5], ["O", "4e", 0.1474, 0.0323, 0.254], ["O", "4e", 0.2949, 0.6905, 0.0612], ["O", "4e", 0.3739, 0.2267, 0.0569]], "relaxed_in": "r²SCAN+U (U = 2.4 eV on Ni)", "starting_structure": "a calculated one from the Alexandria database"}, "ground_state": {"method": "r²SCAN+U", "program": "dft", "energy_above_hull_meV_per_atom": 75, "magnetic_order": "ferromagnetic"}, "notes_on_the_results": {"notes": ["The anisotropy is not settled, since second variation couldn't be solved, and self-consistent runs alone aren't made for an order of so low a symmetry. The finest k-mesh has 60 points, with a smearing of 0.05 eV.", "The remaining notes are on the crystal's structure and ground state.", "The gap depends on the magnetic order: on the k-points of the final runs in r²SCAN+U, an order with opposed spins at +6.9 meV per Ni has a gap about 0.4 eV wider than the given order's."]}, "run_times": {"this_calculation": ["r²SCAN single point with force-theorem magnetic anisotropy, stopped by an error (20 atoms, 60 k-points, spin-polarised): 53 s on 16 vCPUs (Intel Xeon).", "r²SCAN single point (20 atoms, 60 k-points, spin-polarised): 39 s on 16 vCPUs (Intel Xeon).", "pymatgen, Ewald sums of magnetic dipoles: 1 s on 4 vCPUs (AMD EPYC).", "Together these used 25 vCPU-minutes."]}}